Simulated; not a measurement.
{"formula": "Na2HfSe3", "space_group": "C2/m", "property": "relaxed structure and formation energy", "method": {"name": "r²SCAN", "program": "dft", "known_error": "On compounds other than oxides and halides in our tests, it missed measured formation enthalpies by 0.06 eV per atom and volumes by 1.6% on average. Its competing phases and elements may have used any of our builds. Put on one zero, their energies agreed within 0.13 meV per atom in nine of ten, but about one magnetic run in fifty ended in another state."}, "notes": ["A learned potential took the relaxation's first steps, and DFT finished it. No distortion of lower symmetry was looked for, except any that an order of spins or orbitals brings, so the crystal may be unstable against one.", "The values with spin–orbit coupling rest on a further run, with no atom moved. All the others leave it out.", "The hull is built from a list of measured and predicted phases of these elements, in the same method. Most of those were relaxed by a learned potential and then loosely by DFT, which in a few left the potential's cell as it was.", "In our tests the cohesive energies of 22 transition metals missed by 0.4 eV per atom on average, and a compound carries its elements' errors in proportion.", "A label such as Na1 counts that element's sites, in the structure's order.", "The formation energy is relative to bcc Na, hcp Hf and trigonal Se.", "Our list of phases has no other structure of this formula, so none was compared.", "The gap in r²SCAN is typically 20 to 30% too narrow, by our tests.", "With spin–orbit coupling a gap in r²SCAN is usually too narrow, so it needn't be nearer the real one than the gap without."], "values": {"formation_energy_eV_per_atom": -1.536, "energy_above_hull_meV_per_atom": 0, "cohesive_energy_eV_per_atom": 4.22, "band_gap_eV": 1.99, "gap_is_direct": false, "least_direct_gap_eV": 2.15, "density_g_per_cm3": 5.39, "volume_Å3_per_atom": 23.7, "magnetic_order": "none", "formation_energy_with_spin_orbit_eV_per_atom": -1.534, "band_gap_with_spin_orbit_eV": 1.85, "least_direct_gap_with_spin_orbit_eV": 2.11, "dimensions_of_bonding": 3, "is_polar": false, "nearest_neighbours_Å": {"Hf–Se": 2.68, "Na–Se": 2.86}, "neighbours": {"Na1": "6 Se (2 at 2.86 and 4 at 3.06 Å) [NaSe₆ octahedron, angles 81 to 99°]", "Na2": "6 Se (2 at 2.92 and 4 at 2.94 Å) [NaSe₆ octahedron, angles 85 to 95°]", "Na3": "6 Se (2 at 2.91, 2 at 2.99 and 2 at 3.09 Å) [NaSe₆ octahedron, angles 80 to 102°]", "Hf": "6 Se (2 at 2.68, 2 at 2.69 and 2 at 2.70 Å) [HfSe₆ octahedron, angles 83 to 95°]", "Se1": "2 Hf at 2.70 Å and 4 Na (1 at 2.86, 1 at 2.92 and 2 at 2.99 Å)", "Se2": "2 Hf at 2.68 and 2.69 Å and 4 Na at 2.91 to 3.09 Å"}, "shortest_distances_of_other_pairs_Å": {"Na–Na": 3.77, "Hf–Hf": 3.97, "Na–Hf": 3.98}, "lowest_mixture_of_other_formulas": [{"formula": "HfSe2", "space_group": "P-3m1", "share_of_atoms": 0.5, "formation_energy_eV_per_atom": -1.554, "structure_is_from": "the Materials Project"}, {"formula": "Na2Se", "space_group": "Fm-3m", "share_of_atoms": 0.5, "formation_energy_eV_per_atom": -1.266, "structure_is_from": "the Materials Project"}], "energy_above_that_mixture_meV_per_atom": -125}, "structure": {"cell": {"a": 6.916, "b": 11.997, "c": 7.242, "beta": 108.82}, "sites": [["Na", "2a", 0, 0, 0], ["Na", "2d", 0, 0.5, 0.5], ["Na", "4g", 0, 0.343, 0], ["Hf", "4h", 0, 0.1686, 0.5], ["Se", "4i", 0.2134, 0, 0.7215], ["Se", "8j", 0.2437, 0.1809, 0.2765]], "relaxed_in": "r²SCAN", "before_relaxation": {"source": "a calculated one, made by putting other elements into a structure from the Materials Project or the Crystallography Open Database and relaxing it with the learned potential PET-OMat", "space_group": "C2/m", "cell": {"a": 6.955, "b": 12.06, "c": 7.315, "beta": 108.77}, "sites": [["Na", "2a", 0, 0, 0], ["Na", "2d", 0, 0.5, 0.5], ["Na", "4g", 0, 0.3428, 0], ["Hf", "4h", 0, 0.1688, 0.5], ["Se", "4i", 0.2115, 0, 0.7201], ["Se", "8j", 0.2432, 0.1816, 0.2774]]}}, "notes_on_the_results": {"notes": ["Through their 6 Se, Na1 and Na3 each share edges with 8 Na and 4 Hf, and corners with 2 Na (Na–Se–Na 169 to 171°) and 4 Hf. Through its 6 Se, Na2 shares edges with 6 Na and 6 Hf, and corners with 6 Na (Na–Se–Na 169 to 171°). Through its 6 Se, Hf shares edges with 9 Na and 3 Hf, and corners with 6 Na.", "The relaxed crystal is itself among the listed phases, one built by analogy with a form of Na₂ZrSe₃.", "No moments survive from a start with parallel spins.", "The band gap is indirect, from Γ to the zone-boundary point k = (0, 1, 0). The least direct gap lies at the zone-boundary point k = (0, 1, 0). Here k is in the reciprocal axes of the conventional cell."]}, "run_times": {"relaxation_and_ground_state": ["The learned potential PET-MAD, first guess at the structure, which DFT may not use (12 atoms): 13 s on 4 vCPUs (AMD EPYC).", "r²SCAN single point, 2 runs (12 atoms): 6 s (3×3×3 k-mesh) and 18 s (36 k-points, spin-polarised) on 4 vCPUs (AMD EPYC).", "r²SCAN single point (12 atoms, 180 k-points): 8 s on 16 vCPUs (AMD EPYC).", "r²SCAN relaxation (12 atoms, 36 k-points, 4 steps): 18 s on 4 vCPUs (AMD EPYC).", "r²SCAN single point with band energies (12 atoms, 36 k-points, bands at 64 k-points): 8 s on 16 vCPUs (AMD EPYC).", "r²SCAN single point with band energies (12 atoms, 36 k-points, bands at 10 k-points): 10 s on 4 vCPUs (AMD EPYC).", "r²SCAN+SOC single point with band energies, 2 runs (12 atoms, 3×3×3 k-mesh): 10 s (with a search for the band edges over many further k-points) and 29 s (bands at 10 k-points) on 16 vCPUs.", "Together these used 19 vCPU-minutes."]}}